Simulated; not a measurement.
{"formula": "Sr2Ca2SbAsO", "space_group": "I4mm", "property": "infrared spectrum", "method": {"name": "r²SCAN+rVV10, from the harmonic vibrations at Γ and the Born charges, with the response to a field in r²SCAN", "program": "dft", "known_error": "In our tests of r²SCAN on 200 measured infrared and Raman lines of 41 crystals, half of the frequencies were within 1.6% and nine in ten within 7%, soft ones worst, but no intensity was compared with a measurement."}, "notes": ["By symmetry, the optical modes are B1, seen in Raman spectra alone; and 5A1 + 6E, seen in both Raman and infrared spectra.", "Only a few kinds of bond are examined in naming a mode's motion, so it may also stretch others.", "The lines are at their harmonic, transverse frequencies. Stability away from Γ wasn't calculated. Intensities are areas, averaged over directions and for a mole of the formula as it's written. A relative one has the largest as 100, and is null where symmetry forbids the line. Brackets give the direction of the field that is absorbed. Only the main shares of the kinetic energy are given.", "The values leave out spin–orbit coupling.", "The remaining notes are on the crystal's structure and ground state.", "The gap in r²SCAN+rVV10 is typically 20 to 30% too narrow, by our tests.", "With spin–orbit coupling a gap in r²SCAN+rVV10 is usually too narrow, so it needn't be nearer the real one than the gap without."], "structure": {"cell": {"a": 4.679, "c": 16.557}, "sites": [["Sr", "2a", 0, 0, 0], ["Sr", "2a", 0, 0, 0.3387], ["Ca", "4b", 0, 0.5, 0.1601], ["Sb", "2a", 0, 0, 0.7981], ["As", "2a", 0, 0, 0.5336], ["O", "2a", 0, 0, 0.1564]], "relaxed_in": "r²SCAN+rVV10", "starting_structure": "a calculated one from the Open Quantum Materials Database"}, "values": {"infrared_active_lines": 11, "strongest_line_cm-1": 341, "its_intensity_km_per_mol": 1457, "total_intensity_km_per_mol": 3470, "highest_polar_longitudinal_frequency_cm-1": 387, "lines": [{"frequency_cm-1": 80, "symmetry": "E (⊥ c)", "relative_intensity": 0, "raman_active": true, "kinetic_energy": "Sr 54%, Sb 32%"}, {"frequency_cm-1": 96, "symmetry": "A1 (∥ c)", "relative_intensity": 13, "raman_active": true, "kinetic_energy": "Sr 77%"}, {"frequency_cm-1": 104, "symmetry": "E (⊥ c)", "relative_intensity": 19, "raman_active": true, "kinetic_energy": "Sr 47%, As 40%"}, {"frequency_cm-1": 128, "symmetry": "E (⊥ c)", "relative_intensity": 0, "raman_active": true, "kinetic_energy": "Sr 55%, Sb 24%"}, {"frequency_cm-1": 135, "symmetry": "A1 (∥ c)", "relative_intensity": 4, "raman_active": true, "kinetic_energy": "Sb 58%, Sr 31%"}, {"frequency_cm-1": 141, "symmetry": "E (⊥ c)", "relative_intensity": 39, "raman_active": true, "kinetic_energy": "Ca 56%, Sb 18%, As 18%"}, {"frequency_cm-1": 148, "symmetry": "A1 (∥ c)", "relative_intensity": 13, "raman_active": true, "kinetic_energy": "As 71%, Sr 26%"}, {"frequency_cm-1": 152, "symmetry": "B1", "relative_intensity": null, "raman_active": true, "kinetic_energy": "Ca 100%"}, {"frequency_cm-1": 180, "symmetry": "A1 (∥ c)", "relative_intensity": 0, "raman_active": true, "kinetic_energy": "Ca 41%, O 26%, Sr 24%"}, {"frequency_cm-1": 247, "symmetry": "E (⊥ c)", "relative_intensity": 12, "raman_active": true, "kinetic_energy": "Ca 91%"}, {"frequency_cm-1": 307, "symmetry": "A1 (∥ c)", "relative_intensity": 36, "raman_active": true, "kinetic_energy": "O 61%, Ca 35%"}, {"frequency_cm-1": 341, "symmetry": "E (⊥ c)", "relative_intensity": 100, "raman_active": true, "kinetic_energy": "O 84%, Ca 16%", "motion": "stretches Ca–O"}]}, "ground_state": {"method": "r²SCAN+rVV10", "program": "dft", "energy_above_hull_meV_per_atom": 8, "magnetic_order": "none"}, "notes_on_the_results": {"notes": ["The Born charges, as means over directions and each element's atoms, are 2.34 for Sr, 2.26 for Ca, −2.96 for Sb, −3.15 for As and −3.08 for O."]}, "run_times": {"this_property": ["r²SCAN+rVV10 finite-difference Γ-point phonons with their ground state (7 atoms, 147 k-points): 77 s on 16 vCPUs (AMD EPYC).", "r²SCAN DFPT permittivity and Born charges with their ground state (7 atoms, 147 k-points, 588-point k-mesh for the density and further k-points of its own for the field's response): 59 s on 16 vCPUs (AMD EPYC).", "Together these used 36 vCPU-minutes."]}}